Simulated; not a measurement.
{"formula": "InTi4Te8", "space_group": "R-3m", "property": "electric field gradients and quadrupole couplings", "method": {"name": "r²SCAN+rVV10", "program": "dft", "known_error": "In our tests on 74 crystals, none a known magnet or with a U, 83 quadrupole couplings lay typically 10% from the measured ones, but small ones can be far off, and in four salts with nearly degenerate d orbitals Fe's Mössbauer splittings were mostly 1.6 to 3 times too large."}, "notes": ["The gradients are for atoms at rest. Vzz is the tensor's principal value of largest size. A coupling is the size of eQVzz/h, for the isotope's tabulated quadrupole moment Q (Stone, IAEA, INDC(NDS)-0833, 2021). A site's number counts its element's sites in the structure's order.", "Spin–orbit coupling is left out, which can move the gradients at and beside In and Te. In our tests it moved some heavy elements' by next to nothing, and Bi's in Bi₂Se₃ by over half.", "The gradients are those of the magnetic state, whose order, uneven filling of the orbitals or slight distortion can give a site a gradient or an asymmetry that the structure's symmetry forbids. Where it makes a site's atoms differ, the largest is given. An NQR line leaves out the hyperfine field of that order, which would split it."], "caution": "Some of these results are doubtful; see the notes after them.", "structure": {"cell": {"a": 7.654, "c": 22.822}, "sites": [["In", "3a", 0, 0, 0], ["Ti", "3b", 0, 0, 0.5], ["Ti", "9d", 0.5, 0, 0.5], ["Te", "6c", 0, 0, 0.2409], ["Te", "18h", 0.1654, 0.8346, 0.5738]], "relaxed_in": "r²SCAN+rVV10", "starting_structure": "a calculated one from the Alexandria database"}, "values": {"sites": {"In": {"Vzz_1e21_V_per_m2": -2.55, "asymmetry": 0.0, "Vzz_axis": "along c", "isotope": "115In", "quadrupole_coupling_size_MHz": 47.6, "highest_NQR_line_MHz": 7.94}, "Ti1": {"Vzz_1e21_V_per_m2": -1.81, "asymmetry": 0.0, "isotope": "49Ti", "quadrupole_coupling_size_MHz": 10.8, "highest_NQR_line_MHz": 2.32}, "Ti2": {"Vzz_1e21_V_per_m2": -2.9, "asymmetry": 0.24, "isotope": "49Ti", "quadrupole_coupling_size_MHz": 17.3, "highest_NQR_line_MHz": 3.69}, "Te1": {"Vzz_1e21_V_per_m2": -11.3, "asymmetry": 0.0}, "Te2": {"Vzz_1e21_V_per_m2": 8.45, "asymmetry": 0.99}}}, "ground_state": {"method": "r²SCAN+rVV10", "program": "dft", "energy_above_hull_meV_per_atom": 44, "magnetic_order": "ferromagnetic"}, "notes_on_the_results": {"notes": ["By Löwdin's projections, In's p orbital along the axis of Vzz holds 0.50 electrons, and the two across it 0.46 each on average. These counts move charge from anions to cations, so they compare only between sites with like neighbours, and to about 0.03 electron. In our tests an imbalance of under 0.2 electron followed the gradient poorly.", "At Ti1, Ti2, Te1 and Te2, a coarser mesh of k-points may change the gradient by up to a quarter, or by 0.04 × 10²¹ V/m² where it is small.", "Where the asymmetry is near 1, Vzz's sign and axis say little.", "The remaining notes are on the crystal's structure and ground state.", "DFT often gives a metal weak moments that the real one lacks, so this one's may not be real."]}, "run_times": {"this_property": ["r²SCAN+rVV10 single point with electric field gradients, 2 runs (13 atoms, spin-polarised): 33 s (245 k-points) and 2.0 min (675 k-points) on 16 vCPUs.", "r²SCAN+rVV10 single point (13 atoms, 245 k-points, spin-polarised): 61 s on 16 vCPUs (Intel Xeon).", "Together these used 57 vCPU-minutes."]}}